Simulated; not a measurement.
{"formula": "MnRhSn", "space_group": "P6_3/mmc", "property": "Mössbauer parameters", "of": {"nucleus": "119Sn"}, "method": {"name": "r²SCAN", "program": "dft", "known_error": "In our tests its isomer shifts missed 27 measured ones by 0.12 mm/s on average, and its splittings were typically a quarter off, and too large for tin(II)."}, "notes": ["The parameters are for atoms at rest. Velocities are for the γ ray of 23.87 keV. The splitting has the sign of eQVzz, for the excited level's tabulated quadrupole moment Q of −132 mb (Stone, IAEA, INDC(NDS)-0833, 2021).", "The hyperfine field rests on the calculated magnetic order, leaves out its orbital and dipolar parts, and isn't given as a value. At Sb in Pd₂MnSb it was 15% too large (Phys. Rev. C 13, OSTI 7362589).", "The isomer shift is against CaSnO₃ or SnO₂, from the density at the nucleus by a straight line that is fitted to the measured shifts of 27 sites. How well it ranks similar crystals hasn't been tested.", "Spin–orbit coupling is left out, which can move the gradients at and beside Sn. In our tests it moved some heavy elements' by next to nothing, and Bi's in Bi₂Se₃ by over half.", "The gradients are those of the magnetic state, whose order, uneven filling of the orbitals or slight distortion can give a site a gradient or an asymmetry that the structure's symmetry forbids.", "The remaining notes are on the crystal's structure and ground state.", "r²SCAN can give a metal moments that are too large, or that the real one lacks, and can choose the wrong order.", "r²SCAN's large moments on Mn made several metals' volumes over 5% too large in our tests."], "caution": "The crystal's structure or ground state is in some doubt; see the notes after the results.", "values": {"sites": {"Sn": {"isomer_shift_mm_per_s": 1.45, "quadrupole_splitting_mm_per_s": -1.24, "Vzz_1e21_V_per_m2": 14.9, "asymmetry": 0, "Vzz_axis": "along c (towards a neighbouring Rh)", "contact_hyperfine_field_T": null}}}, "structure": {"cell": {"a": 4.521, "c": 5.63}, "sites": [["Mn", "2a", 0, 0, 0], ["Rh", "2c", "1/3", "2/3", 0.25], ["Sn", "2d", "1/3", "2/3", 0.75]], "relaxed_in": "r²SCAN", "starting_structure": "a calculated one from the Alexandria database"}, "ground_state": {"method": "r²SCAN", "program": "dft", "energy_above_hull_meV_per_atom": 27, "magnetic_order": "ferromagnetic"}, "notes_on_the_results": {"notes": ["At Sn the calculation gives a contact hyperfine field of −16.7 T, counted as positive along the crystal's net spin moment.", "By Löwdin's projections, Sn's valence shell holds 1.39 s and 3.06 p electrons, of which the p orbital along the axis of Vzz holds 0.91 electrons, and the two across it 1.08 each on average. These counts move charge from anions to cations, so they compare only between sites with like neighbours, and to about 0.03 electron. In our tests an imbalance of under 0.2 electron followed the gradient poorly. In a few test crystals an s electron was worth about +3.6 mm/s of shift, and a p electron −0.4.", "The remaining notes are on the crystal's structure and ground state.", "Learned potentials relaxed some other structures of this formula and put them higher, and DFT didn't calculate them, so one may still be lower."]}, "run_times": {"this_property": ["r²SCAN single point with electric field gradients, 2 runs (6 atoms, spin-polarised): 34 s (2,352 k-points) and 41 s (4,860 k-points) on 16 vCPUs (AMD EPYC).", "r²SCAN single point (6 atoms, 1,296 k-points, spin-polarised): 57 s on 4 vCPUs (AMD EPYC).", "Together these used 24 vCPU-minutes."]}}